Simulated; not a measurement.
{"formula": "Ba2SbO2SBr", "space_group": "P2_1/m", "property": "orbital make-up of the electronic states", "method": {"name": "r²SCAN+rVV10, with Löwdin's projections of the states", "program": "our DFT code", "known_error": "In our tests on 61 crystals, our DFT code and VASP agreed within 0.05 eV on a centre and 1 point on a share nine times in ten, but another choice of orbitals often changes a share by 10 to 60% of itself, and typically moves a centre by 0.1 eV, or by 0.3 for an early metal's d and 0.7 for a metal's p."}, "notes": ["Our DFT code projects the states on free atoms' orbitals, made orthogonal by Löwdin's method, and our own script averages over energy, so counts and shares are approximate.", "A shell's centre is the mean energy of the middle 80% of its filled states, over all its element's atoms, and its marks are the means around their 10% and 90% points. Its count includes its share of the bonds, so a formally empty shell has one too.", "What a shell has below the lowest energy that is counted, as in the 2s bands of N, O and F, is left out, so its count can be short.", "Energies are from the valence-band top, and states are counted down to −12 eV, or −17 for Ba 5p and Sb 5s. A shell may have gaps between its marks, so its centre is a mean and needn't be a level. Weight in a distant band can pull a mark far out, and the centre too.", "The shares of the highest filled and the lowest empty state are means over any states that are degenerate with them. Those within 0.3 eV can differ, since a flatter band nearby can outweigh that state.", "The rest of the states lies in shells that aren't named, such as most elements' outer s, or in no orbital, as between the atoms. Most metals' empty p shells aren't projected on, so their neighbours' counts and shares take in part of that weight.", "The empty d shell of Ba is projected on for the shares, and not for the counts.", "The d shell of Ba is wide enough to take in part of the neighbours' states, so its weight in the filled states can be too high.", "These states are calculated without spin–orbit coupling, which would split Ba 5p, Br 4p and Sb 5p.", "The remaining notes are on the crystal's structure and ground state.", "The gap in r²SCAN+rVV10 is typically 20 to 30% too narrow, by our tests."], "structure": {"cell": {"a": 7.712, "b": 5.961, "c": 7.825, "beta": 92.65}, "sites": [["Ba", "2e", 0.0778, 0.25, 0.3276], ["Ba", "2e", 0.3224, 0.25, 0.8232], ["Sb", "2e", 0.6385, 0.25, 0.4753], ["O", "4f", 0.2016, 0.5103, 0.5769], ["S", "2e", 0.478, 0.25, 0.1995], ["Br", "2e", 0.8896, 0.25, 0.8948]], "relaxed_in": "r²SCAN+rVV10", "starting_structure": "a calculated one from the Open Quantum Materials Database"}, "values": {"filled_shells": {"Ba 5p": {"electrons_per_atom": 5.9, "centre_eV": -11.3, "lower_mark_eV": -11.9, "upper_mark_eV": -10.5}, "Sb 5s": {"electrons_per_atom": 1.4, "centre_eV": -6.59, "lower_mark_eV": -10.2, "upper_mark_eV": -0.6}, "Sb 5p": {"electrons_per_atom": 1.9, "centre_eV": -3.08, "lower_mark_eV": -5.4, "upper_mark_eV": -0.6}, "O 2p": {"electrons_per_atom": 5.2, "centre_eV": -2.29, "lower_mark_eV": -4.8, "upper_mark_eV": -1.0}, "S 3p": {"electrons_per_atom": 5.1, "centre_eV": -1.17, "lower_mark_eV": -3.9, "upper_mark_eV": -0.3}, "Br 4p": {"electrons_per_atom": 5.7, "centre_eV": -1.93, "lower_mark_eV": -2.6, "upper_mark_eV": -1.1}}, "shares_within_0.3_eV_of_the_valence_band_top_percent": {"S 3p": 52, "O 2p": 18, "Sb 5p": 10, "Sb 5s": 8, "Ba 5d": 4, "Br 4p": 3, "the rest": 4}, "shares_within_0.3_eV_of_the_conduction_band_bottom_percent": {"Sb 5p": 46, "O 2p": 17, "Ba 5d": 15, "S 3p": 6, "the rest": 16}, "shares_of_the_highest_filled_state_percent": {"S 3p": 49, "O 2p": 20, "Sb 5p": 11, "Sb 5s": 7, "Br 4p": 5, "Ba 5d": 4, "the rest": 5}, "shares_of_the_lowest_empty_state_percent": {"Sb 5p": 46, "Ba 5d": 17, "O 2p": 16, "S 3p": 4, "the rest": 17}}, "ground_state": {"method": "r²SCAN+rVV10", "program": "our DFT code", "energy_above_hull_meV_per_atom": 11, "magnetic_order": "none"}, "notes_on_the_results": {"notes": ["The highest energy at which Ba 5p holds most of the states is −10.53 eV, and the next band begins 2.80 eV above that."]}, "run_times": {"this_property": ["Our DFT code, r²SCAN+rVV10 single point with density of states, 2 runs (14 atoms, 80 k-points, 560-point k-mesh for the density of states): 28 to 34 s each on 16 vCPUs (AMD EPYC).", "Of these, the runs added for the analysis of the shells (methods run: r²SCAN+rVV10) used 9.1 vCPU-minutes.", "Of these, the runs added for the analysis of the band edges (methods run: r²SCAN+rVV10) used 7.5 vCPU-minutes.", "A calculation may also rest on runs that weren't added for it."]}}